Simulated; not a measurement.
{"formula": "Sr2InSbO6", "space_group": "C2/m", "property": "Mössbauer parameters", "of": {"nucleus": "121Sb"}, "method": {"name": "r²SCAN", "program": "dft", "known_error": "In our tests its isomer shifts missed 16 measured ones by 0.5 mm/s on average, and its quadrupole couplings missed 83 measured ones of various elements, three of them Sb's, by 10% in the median."}, "notes": ["The parameters are for atoms at rest. Velocities are for the γ ray of 37.13 keV. The coupling is eQVzz, for the ground level's tabulated quadrupole moment Q of −543 mb (Stone, IAEA, INDC(NDS)-0833, 2021).", "The isomer shift is against InSb, from the density at the nucleus by a straight line that is fitted to the measured shifts of 16 sites. In our tests that line put InSb itself at +0.47 mm/s, and not at zero. How well it ranks similar crystals hasn't been tested.", "Spin–orbit coupling is left out, which can move the gradients at and beside In and Sb. In our tests it moved some heavy elements' by next to nothing, and Bi's in Bi₂Se₃ by over half.", "The remaining notes are on the crystal's structure and ground state.", "The gap in r²SCAN is typically 20 to 30% too narrow, by our tests."], "structure": {"cell": {"a": 9.905, "b": 5.73, "c": 5.787, "beta": 125.36}, "sites": [["Sr", "4i", 0.249, 0, 0.741], ["In", "2a", 0, 0, 0], ["Sb", "2d", 0, 0.5, 0.5], ["O", "4i", 0.2608, 0, 0.1845], ["O", "8j", 0.0422, 0.258, 0.3039]], "relaxed_in": "r²SCAN", "starting_structure": "a calculated one from the Alexandria database"}, "values": {"sites": {"Sb": {"isomer_shift_mm_per_s": 8.42, "quadrupole_coupling_mm_per_s": -0.32, "Vzz_1e21_V_per_m2": 0.74, "asymmetry": 0.74, "Vzz_axis": "along b"}}}, "ground_state": {"method": "r²SCAN", "program": "dft", "energy_above_hull_meV_per_atom": 0, "magnetic_order": "none"}, "notes_on_the_results": {"notes": ["By Löwdin's projections, Sb's valence shell holds 0.92 s and 1.78 p electrons, of which the p orbital along the axis of Vzz holds 0.59 electrons, and the two across it 0.59 each on average. These counts move charge from anions to cations, so they compare only between sites with like neighbours, and to about 0.03 electron. In our tests an imbalance of under 0.2 electron followed the gradient poorly. In a few test crystals an s electron was worth about −19 mm/s of shift, and a p electron +1."]}, "run_times": {"this_property": ["r²SCAN single point with electric field gradients (10 atoms, 300 k-points): 12 s on 4 vCPUs (AMD EPYC).", "r²SCAN single point (10 atoms, 300 k-points): 17 s on 4 vCPUs (AMD EPYC).", "Together these used 1.9 vCPU-minutes."]}}